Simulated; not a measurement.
{"formula": "Ba3SrGe2O8", "space_group": "P-3m1", "property": "lattice thermal conductivity", "of": {"temperature_K": 300}, "method": {"name": "harmonic phonons by finite displacements in r²SCAN", "program": "Our DFT code for the forces and phonopy 4.13 for the interpolation, with our own scripts for the force constants and sums", "known_error": "In our tests of r²SCAN, 11 of 136 crystals with a measured structure had an imaginary mode, and in 7 crystals whose lowest mode was at 20i to 73i cm⁻¹, VASP's lay within 9 cm⁻¹ of it."}, "notes": ["The remaining notes are on the crystal's structure and ground state.", "The gap in r²SCAN is typically 20 to 30% too narrow, by our tests."], "caution": "Some of these results are doubtful; see the notes after them.", "values": {"conductivity_W_per_m_K": null}, "structure": {"cell": {"a": 5.999, "c": 7.609}, "sites": [["Ba", "1a", 0, 0, 0], ["Ba", "2d", "1/3", "2/3", 0.3351], ["Sr", "1b", 0, 0, 0.5], ["Ge", "2d", "1/3", "2/3", 0.794], ["O", "2d", "1/3", "2/3", 0.0207], ["O", "6i", 0.1771, 0.8229, 0.7026]], "relaxed_in": "r²SCAN", "starting_structure": "a calculated one from the Alexandria database"}, "ground_state": {"method": "r²SCAN", "program": "our DFT code", "energy_above_hull_meV_per_atom": 36, "magnetic_order": "none"}, "notes_on_the_results": {"notes": ["No conductivity was calculated, since the Boltzmann equation needs every phonon to be real.", "There are imaginary modes at 4 of the 4 wavevectors that were calculated. The lowest calculated mode is 67i cm⁻¹ at A. It has 59% of its kinetic energy on O and 39% on Ba, and moves the atoms mostly perpendicular to c. O moves furthest. So the crystal would distort at 0 K, unless zero-point motion prevents it. Heat can make such a structure stable, which harmonic phonons can't show."]}, "run_times": {"this_property": ["Our DFT code, r²SCAN single point, 15 runs (14 atoms, 4×4×4 k-mesh): 15 to 27 s each on 4 vCPUs (AMD EPYC), summing to 5.6 min.", "Our DFT code, r²SCAN single point, 34 runs (28 atoms, 32 k-points): 11 to 19 s each on 16 vCPUs (AMD EPYC), summing to 7.7 min.", "Our DFT code, r²SCAN DFPT permittivity and Born charges with their ground state (14 atoms, 36 k-points, further k-points of its own for the field's response): 12 s on 16 vCPUs (AMD EPYC).", "phonopy, phonon spectrum and thermal properties from given force constants (14 atoms): 3 s on 4 vCPUs (AMD EPYC).", "phonopy, phonon density of states from given force constants (14 atoms): 2 s on 4 vCPUs (AMD EPYC).", "Together these used 2.5 vCPU-hours."]}}